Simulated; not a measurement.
{"formula": "C13H7CdNO5", "space_group": "P-1", "property": "orbital make-up of the electronic states", "method": {"name": "r²SCAN+rVV10, with Löwdin's projections of the states", "program": "our DFT code", "known_error": "In our tests on 61 crystals, our DFT code and VASP agreed within 0.05 eV on a centre and 1 point on a share nine times in ten, but another choice of orbitals often changes a share by 10 to 60% of itself, and typically moves a centre by 0.1 eV, or by 0.3 for an early metal's d and 0.7 for a metal's p."}, "notes": ["Our DFT code projects the states on free atoms' orbitals, made orthogonal by Löwdin's method, and our own script averages over energy, so counts and shares are approximate.", "A shell's centre is the mean energy of the middle 80% of its filled states, over all its element's atoms, and its marks are the means around their 10% and 90% points. Its count includes its share of the bonds, so a formally empty shell has one too.", "In our tests against measurement (in arXiv:1505.05245 and arXiv:2007.11150), r²SCAN put the d states of Zn and Cd 1.6 to 3.2 eV too high.", "Energies are from the valence-band top, and states are counted down to −12 eV, or −17 for Cd 4d. A shell may have gaps between its marks, so its centre is a mean and needn't be a level. Weight in a distant band can pull a mark far out, and the centre too.", "The shares of the highest filled and the lowest empty state are means over any states that are degenerate with them. Those within 0.3 eV can differ, since a flatter band nearby can outweigh that state.", "The rest of the states lies in shells that aren't named, such as most elements' outer s, or in no orbital, as between the atoms. Most metals' empty p shells aren't projected on, so their neighbours' counts and shares take in part of that weight.", "The remaining notes are on the crystal's structure and ground state.", "The gap in r²SCAN+rVV10 is typically 20 to 30% too narrow, by our tests."], "caution": "Some of these results are doubtful; see the notes after them.", "structure": {"cell": {"a": 7.448, "b": 8.368, "c": 8.94, "alpha": 83.48, "beta": 77.83, "gamma": 82.14}, "sites": [["N", "2i", 0.0247, 0.2159, 0.0774], ["H", "2i", 0.0669, 0.4349, 0.7364], ["H", "2i", 0.1073, 0.0203, 0.7188], ["H", "2i", 0.2102, 0.7826, 0.7469], ["H", "2i", 0.2465, 0.2426, 0.8932], ["H", "2i", 0.3915, 0.1938, 0.0765], ["H", "2i", 0.4095, 0.6007, 0.8966], ["H", "2i", 0.4381, 0.0068, 0.7678], ["Cd", "2i", 0.313, 0.4273, 0.4152], ["C", "2i", 0.0003, 0.6159, 0.1525], ["C", "2i", 0.0303, 0.7494, 0.4619], ["C", "2i", 0.0393, 0.9862, 0.2683], ["C", "2i", 0.1012, 0.2795, 0.9344], ["C", "2i", 0.1297, 0.1005, 0.1661], ["C", "2i", 0.1357, 0.8728, 0.3575], ["C", "2i", 0.1577, 0.7387, 0.8642], ["C", "2i", 0.1925, 0.5709, 0.0978], ["C", "2i", 0.2663, 0.6375, 0.9472], ["C", "2i", 0.3195, 0.1021, 0.1516], ["C", "2i", 0.3259, 0.8732, 0.3433], ["C", "2i", 0.4156, 0.9884, 0.2399], ["C", "2i", 0.4392, 0.7549, 0.4352], ["O", "2i", 0.1192, 0.6314, 0.5266], ["O", "2i", 0.1428, 0.2289, 0.5219], ["O", "2i", 0.2947, 0.4726, 0.173], ["O", "2i", 0.4501, 0.7842, 0.5668], ["O", "2i", 0.4709, 0.3683, 0.6297]], "relaxed_in": "r²SCAN+rVV10", "starting_structure": "a measured one from the Crystallography Open Database"}, "values": {"filled_shells": {"N 2p": {"electrons_per_atom": 3.2, "centre_eV": -6.93, "lower_mark_eV": -11.6, "upper_mark_eV": -1.9}, "H 1s": {"electrons_per_atom": 0.7, "centre_eV": -6.1, "lower_mark_eV": -10.3, "upper_mark_eV": -3.6}, "Cd 4d": {"electrons_per_atom": 10.0, "centre_eV": -6.4, "lower_mark_eV": -7.5, "upper_mark_eV": -4.6}, "C 2p": {"electrons_per_atom": 2.6, "centre_eV": -5.16, "lower_mark_eV": -10.0, "upper_mark_eV": -1.1}, "O 2p": {"electrons_per_atom": 4.8, "centre_eV": -3.2, "lower_mark_eV": -7.3, "upper_mark_eV": -0.6}}, "shares_within_0.3_eV_of_the_valence_band_top_percent": {"C 2p": 53, "O 2p": 34, "N 2p": 11, "Cd 4d": 1, "the rest": 1}, "shares_within_0.3_eV_of_the_conduction_band_bottom_percent": {"C 2p": 76, "O 2p": 12, "N 2p": 5, "H 1s": 1, "the rest": 6}, "shares_of_the_highest_filled_state_percent": {"C 2p": 51, "O 2p": 36, "N 2p": 11, "Cd 4d": 1, "the rest": 1}, "shares_of_the_lowest_empty_state_percent": {"C 2p": 78, "O 2p": 12, "N 2p": 2, "H 1s": 1, "the rest": 7}}, "ground_state": {"method": "r²SCAN+rVV10", "program": "our DFT code", "energy_above_hull_meV_per_atom": 214, "magnetic_order": "none"}, "notes_on_the_results": {"notes": ["What a shell has below the lowest energy that is counted, as in the 2s bands of N, O and F, is left out, so its count can be short. That limit may run through a band here, so the marks and centres of N 2p, H 1s and C 2p may depend on it.", "The remaining notes are on the crystal's structure and ground state.", "Its volume ends 6% smaller than in the measured structure from which it began. The calculation leaves out thermal and zero-point expansion."]}, "run_times": {"this_property": ["Our DFT code, r²SCAN+rVV10 single point with density of states (54 atoms, 36 k-points, 392-point k-mesh for the density of states): 3.8 min on 16 vCPUs (AMD EPYC)."]}}